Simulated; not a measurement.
{"material": "amorphous SiO₂/largely crystalline HfO₂ with an oxide layer of 50% Dy and 50% Ra", "family": "dipole layers between amorphous silica and largely crystalline hafnia", "design": {"dopant": "Dy", "codopant": "Ra", "share": 50}, "added_cations_1e14_per_cm2": {"Dy": 3.63, "Ra": 3.63}, "method": "Learned potentials made this structure. NEP89 quenched the two films, and PET-MAD relaxed them, and then, with every mass set to 25 u, melted the middle of the stack at 5000 K, held it at 3200 K for 4.5 ps, cooled it to 1400 K in 9 ps and then to 100 K, and relaxed it. r²SCAN in our DFT code at 500 eV (PAW, Γ point, dipole correction) then relaxed it for up to 12 steps, towards 0.12 eV/Å. Atoms tagged 0 stayed where the potentials put them, and those tagged 2 moved as one body. The undoped stacks' and crystalline oxides' values were calculated beforehand in our DFT code, with the same PAW files. A threshold shift is the vacuum step of a blank, which is the same stack with a layer of HfO₂, less this stack's. The learned potential is poor for open 4f shells, so it melted Y in place of Dy, and only the DFT relaxation tells the two apart. There Dy is trivalent, with its 4f electrons held in the core, so their levels are left out of the gap.", "check_against_measurements": "This method missed its check: for six elements, differences between mean shifts were 0.32 V off, where 0.25 was allowed and predicting no change gives 0.44. That supports a large change's direction, and not its size. The other quantities are unchecked. Measured with Dy alone, in other stacks: about −0.25 V from a 1 nm cap, of which an unknown share reached the interface (Van Elshocht et al., Journal of Vacuum Science and Technology B 27, 209, 2009). No measured shift was compared for Ra.", "limits": "There is no silicon channel, gate metal or fixed charge, and the layer was put at the interface by hand. The potentials have no explicit long-range electrostatics. PET-MAD's energies favour large dipoles more than r²SCAN's do, so it probably exaggerates differences between layers. The slab's free faces can set its gap. The melt's height is fixed by an assumed volume for each oxide, which the added thickness mostly repeats.", "note": "This is one small glass. Its step scatters from glass to glass by 0.6 to 1.2 V, depending on the layer, so only the mean of many is a prediction. A state's shares are as our DFT code divides it among the atoms, and another division would give other shares.", "caution": "Some of these results are doubtful; see the notes after them.", "zero_of_the_shifts": "The blank only adds HfO₂ to HfO₂, which should shift nothing, yet its vacuum step lies 0.26 ± 0.05 V from that of the stack with no layer, for an unknown cause. So the zero of these shifts is unsure by about that much, and those from the blank were mostly more negative than the measured ones.", "threshold_shift_of_all_cells_V": {"mean": -0.805, "standard_error": 0.084, "cells": 126, "mean_from_the_stack_with_no_layer": -0.534}, "r2SCAN": {"vacuum_step_hafnia_less_silica_eV": -0.69, "slab_gap_eV": 3.517, "highest_filled_state_shares": {"O": 0.93, "Si": 0.0, "Hf": 0.01, "Ra": 0.02, "Dy": 0.03}, "lowest_empty_state_shares": {"O": 0.51, "Si": 0.04, "Hf": 0.04, "Ra": 0.12, "Dy": 0.3}, "threshold_shift_V": -0.661, "largest_force_left_eV_per_angstrom": 1.118, "dopants": {"Dy": {"effective_coordination_number": 4.91, "oxygen_bond_angstrom": 2.267, "share_of_its_oxygens_on_Si": 0.38, "share_of_its_oxygens_on_Hf": 0.5}, "Ra": {"effective_coordination_number": 7.53, "oxygen_bond_angstrom": 2.874, "share_of_its_oxygens_on_Si": 0.26, "share_of_its_oxygens_on_Hf": 0.71}}, "Si_O_Si_bridges": 45, "oxygens_on_one_Si": 6, "O_O_bonds": 0}, "structure_from_the_learned_potentials": {"cell_angstrom": [10.5, 10.5, 29.0], "elements": "O O O O Si O O Si O Si O Si O O O O O Si Si O O Si Si Si O Si O O O Si O O O Si Si O O O Si O Si O O Si O Si O O Si O O O O O Si O O O O O O Si O Si Si O O O Si O O Si O O Hf O O O O O Hf O Hf Hf O O O Hf Hf O Hf Hf O O Hf Hf O O O O O O O O O Hf O O Hf Hf O O O O O O O Hf O O O Hf Hf Hf O Hf Hf O O O Hf O O O Hf O O O Hf O Hf O Hf O O O Ra Dy Ra O Ra O O Dy Dy Dy O O Ra O O O", "tags": "111010101100111010101010011111110101000001110000000000011001110011110001112212122212112122222111111122121221212212112121112111222212211221112122111111111111111111", "positions_angstrom": [[2.086, 4.663, 11.092], [8.279, 8.402, 9.549], [9.677, 2.411, 11.736], [5.884, 2.443, 5.302], [0.058, 1.194, 11.034], [0.564, 1.267, 5.217], [3.971, 4.94, 15.699], [8.22, 1.629, 8.102], [8.524, 5.91, 9.19], [3.647, 4.589, 10.547], [4.979, 0.571, 7.067], [3.121, 4.092, 7.485], [4.552, 5.554, 11.551], [0.459, 9.06, 9.447], [9.84, 8.261, 11.728], [8.508, 2.124, 5.062], [5.352, 8.192, 11.828], [9.2, 8.319, 5.679], [1.543, 8.051, 8.817], [8.0, 7.351, 5.073], [5.575, 0.833, 9.747], [5.835, 0.018, 8.32], [9.601, 9.021, 10.327], [1.862, 1.843, 8.579], [3.276, 1.653, 5.433], [4.496, 7.807, 8.805], [8.21, 2.07, 9.633], [3.447, 4.817, 8.943], [9.941, 5.353, 11.223], [0.978, 5.884, 10.967], [7.703, 4.062, 11.124], [1.136, 6.604, 9.517], [7.012, 6.582, 7.35], [8.365, 5.483, 10.744], [3.934, 6.487, 5.972], [3.063, 8.33, 9.37], [9.583, 1.3, 7.299], [5.411, 6.386, 5.277], [4.66, 1.943, 6.252], [0.157, 7.94, 5.03], [6.974, 6.236, 5.749], [1.005, 8.75, 14.007], [3.122, 1.551, 9.525], [8.125, 2.51, 11.191], [1.915, 0.639, 7.488], [9.534, 1.0, 5.695], [1.792, 3.168, 7.617], [2.84, 7.321, 5.113], [8.152, 7.243, 8.31], [7.395, 0.229, 7.914], [2.162, 9.77, 5.227], [4.149, 7.168, 7.413], [7.429, 4.682, 5.431], [3.195, 5.057, 6.197], [1.643, 8.293, 5.61], [4.393, 0.807, 11.996], [5.401, 6.764, 9.623], [9.048, 9.944, 5.428], [7.467, 2.858, 7.344], [7.254, 6.423, 11.491], [4.406, 3.182, 10.892], [5.666, 6.769, 11.236], [4.41, 3.12, 7.341], [1.981, 0.748, 5.842], [4.312, 1.56, 10.595], [0.619, 1.783, 9.618], [5.544, 9.005, 8.614], [9.366, 0.073, 10.707], [7.337, 3.072, 5.736], [9.196, 7.953, 7.282], [1.437, 8.235, 7.207], [0.155, 7.744, 13.058], [7.646, 9.716, 13.483], [2.044, 2.416, 17.342], [2.19, 0.532, 23.542], [0.438, 6.93, 23.966], [7.451, 3.087, 20.328], [2.194, 9.778, 21.958], [6.716, 0.115, 19.292], [5.691, 9.786, 21.954], [9.189, 0.533, 23.54], [5.691, 7.259, 22.155], [7.482, 9.276, 18.018], [5.69, 0.535, 23.539], [0.376, 2.49, 20.384], [0.254, 8.792, 20.284], [5.69, 2.009, 22.149], [0.363, 1.126, 17.174], [7.442, 8.372, 22.438], [7.441, 4.49, 23.911], [5.69, 5.785, 23.543], [0.442, 3.118, 22.44], [3.942, 4.489, 23.915], [7.632, 10.125, 16.159], [5.992, 1.844, 19.612], [1.382, 7.881, 16.04], [9.385, 0.149, 18.375], [3.676, 3.763, 20.261], [1.044, 7.77, 17.95], [2.451, 2.555, 14.291], [0.44, 4.488, 23.911], [9.191, 7.254, 22.145], [10.281, 1.414, 15.187], [7.444, 6.932, 23.965], [3.293, 7.839, 16.142], [7.441, 3.122, 22.437], [2.19, 7.251, 22.152], [8.063, 8.154, 19.72], [3.939, 8.37, 22.442], [5.041, 6.641, 16.339], [7.441, 9.74, 23.913], [0.439, 9.738, 23.909], [3.478, 5.714, 18.199], [2.191, 2.001, 22.15], [1.317, 0.571, 19.072], [1.479, 4.253, 18.839], [3.938, 6.931, 23.97], [2.466, 4.559, 16.921], [9.192, 2.004, 22.151], [7.677, 3.086, 15.269], [6.303, 2.617, 17.839], [9.994, 4.19, 19.499], [3.94, 3.121, 22.44], [2.552, 5.683, 20.102], [8.782, 5.462, 18.597], [10.157, 0.167, 20.147], [2.19, 5.781, 23.544], [5.69, 4.537, 21.956], [3.94, 1.681, 23.966], [3.942, 9.739, 23.915], [7.679, 3.764, 17.107], [7.439, 1.682, 23.964], [9.188, 9.782, 21.955], [9.602, 3.017, 17.781], [2.353, 2.368, 19.422], [9.191, 4.531, 21.954], [0.44, 1.679, 23.969], [0.441, 5.991, 20.11], [9.808, 7.361, 18.945], [3.796, 7.254, 20.347], [9.19, 5.784, 23.537], [6.463, 5.319, 17.023], [0.441, 8.367, 22.437], [2.193, 4.53, 21.959], [7.2, 1.718, 12.233], [9.634, 6.997, 14.051], [6.231, 5.928, 19.652], [6.306, 10.099, 11.894], [0.338, 4.058, 13.993], [1.083, 0.683, 12.108], [4.908, 3.472, 13.844], [1.361, 10.085, 16.332], [4.028, 1.285, 19.536], [7.909, 8.106, 14.996], [1.668, 0.566, 14.173], [8.166, 1.019, 14.636], [1.21, 5.733, 15.969], [1.257, 6.722, 12.333], [3.41, 9.234, 18.664], [8.908, 7.962, 17.159], [5.863, 8.096, 17.63], [6.081, 7.068, 14.8]]}, "structure_after_r2SCAN": {"cell_angstrom": [10.5, 10.5, 29.0], "elements": "O O O O Si O O Si O Si O Si O O O O O Si Si O O Si Si Si O Si O O O Si O O O Si Si O O O Si O Si O O Si O Si O O Si O O O O O Si O O O O O O Si O Si Si O O O Si O O Si O O Hf O O O O O Hf O Hf Hf O O O Hf Hf O Hf Hf O O Hf Hf O O O O O O O O O Hf O O Hf Hf O O O O O O O Hf O O O Hf Hf Hf O Hf Hf O O O Hf O O O Hf O O O Hf O Hf O Hf O O O Ra Dy Ra O Ra O O Dy Dy Dy O O Ra O O O", "tags": "111010101100111010101010011111110101000001110000000000011001110011110001112212122212112122222111111122121221212212112121112111222212211221112122111111111111111111", "positions_angstrom": [[2.086, 4.692, 11.028], [8.29, 8.414, 9.512], [9.602, 2.357, 11.778], [5.884, 2.443, 5.302], [0.044, 1.258, 10.921], [0.564, 1.267, 5.217], [4.581, 5.653, 15.052], [8.22, 1.629, 8.102], [8.55, 5.912, 9.169], [3.651, 4.545, 10.528], [4.979, 0.571, 7.067], [3.121, 4.092, 7.485], [4.611, 5.521, 11.469], [0.494, 9.114, 9.375], [9.932, 8.334, 11.606], [8.508, 2.124, 5.062], [5.229, 8.255, 11.357], [9.2, 8.319, 5.679], [1.576, 8.079, 8.802], [8.0, 7.351, 5.073], [5.53, 0.762, 9.778], [5.835, 0.018, 8.32], [9.615, 9.084, 10.236], [1.862, 1.843, 8.579], [3.276, 1.653, 5.433], [4.536, 7.806, 8.794], [8.194, 2.132, 9.598], [3.47, 4.802, 8.93], [9.975, 5.432, 11.218], [1.006, 5.94, 10.871], [7.737, 4.105, 11.131], [1.127, 6.608, 9.397], [7.012, 6.582, 7.35], [8.402, 5.524, 10.733], [3.934, 6.487, 5.972], [3.096, 8.326, 9.366], [9.583, 1.3, 7.299], [5.411, 6.386, 5.277], [4.66, 1.943, 6.252], [0.157, 7.94, 5.03], [6.974, 6.236, 5.749], [1.139, 8.982, 13.795], [3.085, 1.492, 9.545], [8.084, 2.533, 11.14], [1.915, 0.639, 7.488], [9.534, 1.0, 5.695], [1.792, 3.168, 7.617], [2.84, 7.321, 5.113], [8.152, 7.243, 8.31], [7.395, 0.229, 7.914], [2.162, 9.77, 5.227], [4.149, 7.168, 7.413], [7.429, 4.682, 5.431], [3.195, 5.057, 6.197], [1.643, 8.293, 5.61], [4.25, 0.742, 12.047], [5.452, 6.647, 9.452], [9.048, 9.944, 5.428], [7.467, 2.858, 7.344], [7.245, 6.462, 11.431], [4.39, 3.123, 10.86], [5.671, 6.767, 11.052], [4.41, 3.12, 7.341], [1.981, 0.748, 5.842], [4.285, 1.487, 10.619], [0.575, 1.948, 9.55], [5.578, 8.98, 8.512], [9.394, 0.145, 10.531], [7.337, 3.072, 5.736], [9.196, 7.953, 7.282], [1.437, 8.235, 7.207], [0.326, 7.891, 12.914], [8.231, 9.956, 13.204], [2.631, 3.173, 16.721], [2.84, 1.34, 22.83], [1.087, 7.738, 23.254], [8.211, 3.872, 19.617], [2.843, 10.586, 21.246], [7.14, 1.05, 18.371], [6.34, 10.594, 21.242], [9.839, 1.341, 22.828], [6.34, 8.067, 21.443], [8.142, 10.05, 17.544], [6.34, 1.344, 22.827], [0.979, 3.265, 19.685], [0.887, 9.612, 19.637], [6.34, 2.817, 21.437], [0.987, 1.823, 16.61], [8.091, 9.18, 21.726], [8.091, 5.298, 23.199], [6.34, 6.593, 22.831], [1.091, 3.926, 21.728], [4.591, 5.297, 23.203], [8.285, 10.71, 15.678], [6.574, 2.796, 18.904], [1.799, 8.49, 15.795], [9.982, 1.033, 17.892], [4.338, 4.613, 19.551], [1.898, 8.061, 17.757], [2.858, 2.925, 13.807], [1.09, 5.296, 23.199], [9.84, 8.062, 21.433], [10.839, 1.849, 14.711], [8.093, 7.74, 23.253], [3.735, 8.57, 15.622], [8.091, 3.93, 21.725], [2.84, 8.059, 21.44], [8.578, 8.96, 19.265], [4.589, 9.178, 21.73], [5.451, 7.416, 15.625], [8.09, 10.548, 23.201], [1.088, 10.546, 23.197], [4.187, 6.468, 17.511], [2.84, 2.809, 21.438], [2.023, 1.364, 18.492], [2.06, 5.085, 18.191], [4.588, 7.739, 23.258], [3.074, 5.294, 16.322], [9.841, 2.812, 21.438], [8.236, 3.541, 14.639], [6.759, 3.814, 17.224], [10.415, 4.918, 18.867], [4.589, 3.93, 21.728], [3.047, 6.653, 19.33], [9.295, 6.286, 18.03], [10.847, 1.052, 19.591], [2.84, 6.59, 22.832], [6.339, 5.345, 21.244], [4.589, 2.489, 23.254], [4.591, 10.547, 23.203], [8.263, 4.633, 16.295], [8.089, 2.491, 23.252], [9.838, 10.59, 21.243], [10.124, 3.86, 17.039], [2.962, 3.231, 18.81], [9.841, 5.339, 21.242], [1.09, 2.487, 23.257], [0.921, 6.623, 19.662], [10.419, 8.093, 18.602], [4.406, 8.112, 19.639], [9.84, 6.592, 22.825], [7.363, 6.356, 15.82], [1.091, 9.175, 21.725], [2.842, 5.338, 21.247], [7.071, 1.774, 12.124], [9.822, 7.106, 13.877], [6.669, 6.671, 18.95], [6.282, 9.957, 12.288], [0.591, 4.419, 13.812], [1.198, 0.761, 11.855], [5.382, 3.592, 13.629], [1.957, 10.666, 15.946], [4.652, 2.166, 18.906], [8.339, 8.468, 14.894], [2.272, 0.935, 13.676], [8.786, 1.413, 14.063], [1.756, 6.409, 15.456], [1.439, 6.928, 12.092], [4.13, 10.166, 18.006], [9.878, 8.811, 16.78], [6.696, 8.777, 16.882], [6.226, 8.313, 14.123]]}, "notes_on_the_results": {"known_limit": "Where our DFT code holds a lanthanide's 4f shell in the core, it uses pslibrary's PAW files with an added f projector. That projector was set by agreement with VASP, so a repeat in VASP isn't wholly independent. "}, "run_times": ["melt and quench of 2 cells with the learned potential PET-MAD, 64 runs (162 atoms): 3,016 to 5,166 s each on 4 vCPUs (AMD EPYC, Intel Xeon).", "r²SCAN relaxation in our DFT code, 126 runs (162 atoms): 286 to 3,027 s each on 16 vCPUs (AMD EPYC, Intel Xeon).", "HSE06 single point in our DFT code, 4 runs (162 atoms): 567 to 840 s each on 16 vCPUs (AMD EPYC)."]}